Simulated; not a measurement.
{"formula": "Mn3Fe2", "space_group": "R-3m", "property": "plasma frequency and Fermi velocity", "method": {"name": "r²SCAN", "program": "The DFT code and BoltzTraP2 26.3.1", "known_error": "In our tests on 28 metals, its plasma frequencies missed the measured ones by 13% in the median and were mostly too high, most of all in the magnets Fe and FeSn, at 1.7 and 2.6 times the measured."}, "notes": ["BoltzTraP2 interpolated the bands from 1118 irreducible k-points. The sums over the Fermi surface are at 300 K, without spin–orbit coupling. The plasma frequency is Drude's, unscreened. All electrons are taken to have one mean free path λ, which isn't calculated. Correlations that make electrons heavier are left out.", "These are the figures of the magnetic order that is given, and can change much with that order.", "The remaining notes are on the crystal's structure and ground state.", "r²SCAN puts the magnetic metals Cr, Fe and Co too low in energy beside many of their compounds, so one that has been made can seem unstable, most of all where that element is among its competing phases.", "r²SCAN can give a metal moments that are too large, or that the real one lacks, and can choose the wrong order.", "r²SCAN's large moments on Mn made several metals' volumes over 5% too large in our tests."], "caution": "The crystal's structure or ground state is in some doubt; see the notes after the results.", "values": {"plasma_frequency_eV": 3.75, "rms_fermi_velocity_1e5_m_per_s": 3.16, "resistivity_times_mean_free_path_1e-16_ohm_m2": 12.3, "lowest_plasma_frequency_eV": 2.09, "highest_plasma_frequency_eV": 4.34, "resistivity_times_mean_free_path_along_best_axis_1e-16_ohm_m2": 9.22, "resistivity_times_mean_free_path_along_worst_axis_1e-16_ohm_m2": 36.1}, "structure": {"cell": {"a": 2.695, "c": 32.23}, "sites": [["Mn", "3a", 0, 0, 0], ["Mn", "6c", 0, 0, 0.1997], ["Fe", "6c", 0, 0, 0.401]], "relaxed_in": "r²SCAN", "starting_structure": "a calculated one from the Alexandria database"}, "ground_state": {"method": "r²SCAN", "program": "dft", "energy_above_hull_meV_per_atom": 157, "magnetic_order": "antiferromagnetic", "kind_of_order_is_decided_in_this_method": false}, "notes_on_the_results": {"notes": ["The plasma frequency is 4.34 eV in the ab plane and 2.09 along c, with a root mean square of 3.75. On their own k-mesh, these sums have 0.73 states per eV and atom at the Fermi level.", "The resistivity times λ is 9.22 × 10⁻¹⁶ Ω m² in the ab plane and 36.1 along c, with a harmonic mean of 12.3.", "The remaining notes are on the crystal's structure and ground state.", "Another structure of this formula, one built by analogy with a form of Re₃Fe₂, in space group P4_132, lies 51 meV per atom below the crystal.", "The magnetic order is undecided, since the lowest states are too close to rank with confidence."]}, "run_times": {"this_property": ["r²SCAN single point with band energies, 9 runs (10 atoms, 784 k-points, spin-polarised): from 11 s (bands at 66 k-points) to 38 s (bands at 372 k-points) on 16 vCPUs, summing to 3.7 min.", "BoltzTraP2, band interpolation and Boltzmann transport, 4 runs (10 atoms, 20 bands): from 13 s (66 irreducible k-points) to 15 s (154 irreducible k-points) on 4 vCPUs (AMD EPYC), summing to 56 s.", "Together these used 63 vCPU-minutes."]}}